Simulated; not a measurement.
{"material": "amorphous SiO₂/largely crystalline HfO₂ with an oxide layer of 50% Ac and 50% Zr", "family": "dipole layers between amorphous silica and largely crystalline hafnia", "design": {"dopant": "Zr", "codopant": "Ac", "share": 50}, "added_cations_1e14_per_cm2": {"Ac": 3.63, "Zr": 3.63}, "method": "Learned potentials made this structure. NEP89 quenched the two films, and PET-MAD relaxed them, and then, with every mass set to 25 u, melted the middle of the stack at 5000 K, held it at 3200 K for 4.5 ps, cooled it to 1400 K in 9 ps and then to 100 K, and relaxed it. r²SCAN at 500 eV (PAW, Γ point, dipole correction) then relaxed it for up to 12 steps, towards 0.12 eV/Å. Atoms tagged 0 stayed where the potentials put them, and those tagged 2 moved as one body. The undoped stacks' and crystalline oxides' values were calculated beforehand in the DFT code, with the same PAW files. A threshold shift is the vacuum step of a blank, which is the same stack with a layer of HfO₂, less this stack's.", "check_against_measurements": "This method missed its check: for six elements, differences between mean shifts were 0.32 V off, where 0.25 was allowed and predicting no change gives 0.44. That supports a large change's direction, and not its size. The other quantities are unchecked. No measured shift was compared for Ac. No measured shift was compared for Zr.", "limits": "There is no silicon channel, gate metal or fixed charge, and the layer was put at the interface by hand. The potentials have no explicit long-range electrostatics. PET-MAD's energies favour large dipoles more than r²SCAN's do, so it probably exaggerates differences between layers. The slab's free faces can set its gap. The melt's height is fixed by an assumed volume for each oxide, which the added thickness mostly repeats.", "note": "This is one small glass. Its step scatters from glass to glass by 0.6 to 1.2 V, depending on the layer, so only the mean of many is a prediction. A state's shares are as the DFT code divides it among the atoms, and another division would give other shares.", "zero_of_the_shifts": "The blank only adds HfO₂ to HfO₂, which should shift nothing, yet its vacuum step lies 0.26 ± 0.05 V from that of the stack with no layer, for an unknown cause. So the zero of these shifts is unsure by about that much, and those from the blank were mostly more negative than the measured ones.", "threshold_shift_of_all_cells_V": {"mean": -0.488, "standard_error": 0.071, "cells": 126, "mean_from_the_stack_with_no_layer": -0.225}, "r2SCAN": {"vacuum_step_hafnia_less_silica_eV": -1.324, "slab_gap_eV": 4.181, "highest_filled_state_shares": {"Si": 0.0, "O": 0.94, "Hf": 0.02, "Ac": 0.01, "Zr": 0.02}, "lowest_empty_state_shares": {"Si": 0.0, "O": 0.39, "Hf": 0.55, "Ac": 0.0, "Zr": 0.06}, "threshold_shift_V": -0.593, "largest_force_left_eV_per_angstrom": 0.386, "dopants": {"Ac": {"effective_coordination_number": 5.6, "oxygen_bond_angstrom": 2.53, "share_of_its_oxygens_on_Si": 0.55, "share_of_its_oxygens_on_Hf": 0.4}, "Zr": {"effective_coordination_number": 5.42, "oxygen_bond_angstrom": 2.086, "share_of_its_oxygens_on_Si": 0.29, "share_of_its_oxygens_on_Hf": 0.53}}, "Si_O_Si_bridges": 42, "oxygens_on_one_Si": 12, "O_O_bonds": 0}, "structure_from_the_learned_potentials": {"cell_angstrom": [10.5, 10.5, 29.0], "elements": "Si Si O O Si O Si O O O O O Si O O O Si O O O O Si O O Si O O O O O Si O O O O O O Si O O Si O O O Si O O O O O O Si O Si O O O Si O Si Si O Si Si Si Si Si O Si O Si O O O O Hf O Hf O O Hf O O Hf Hf Hf O Hf Hf O Hf O O O O O O O O Hf Hf O O O Hf Hf O Hf O O O O O Hf O O Hf Hf O O O Hf O O O O O Hf O O O Hf Hf O O O O Hf Hf Hf O O O O O Ac O O O O Zr O Zr O O Zr Zr Ac Ac Ac O O O O O O", "tags": "1110110010101001010011110011100110001110111001110010000001111010000001102221222211111211211112222121222122122211211222111121112111222122112121211111111111111111111111", "positions_angstrom": [[8.316, 5.347, 12.604], [0.479, 4.331, 11.435], [9.717, 7.497, 9.772], [8.092, 8.083, 7.565], [0.181, 2.866, 8.876], [3.012, 0.862, 12.768], [3.524, 4.917, 7.59], [3.116, 3.634, 6.646], [1.442, 9.083, 9.492], [4.098, 6.416, 5.099], [3.807, 6.48, 11.51], [0.769, 2.7, 5.67], [10.455, 8.873, 10.148], [2.774, 8.664, 6.069], [2.64, 6.227, 7.232], [7.786, 1.51, 9.413], [5.498, 5.743, 5.731], [0.382, 4.181, 9.788], [1.29, 6.825, 5.143], [4.812, 10.078, 5.663], [3.6, 9.962, 10.704], [4.198, 6.321, 9.98], [9.54, 4.322, 12.254], [4.722, 3.608, 11.802], [6.309, 0.128, 5.857], [5.06, 5.32, 7.237], [2.316, 8.769, 12.731], [3.727, 7.699, 9.228], [3.516, 4.94, 9.245], [6.863, 2.955, 7.3], [2.055, 2.389, 6.626], [5.213, 1.98, 9.132], [0.598, 7.577, 13.921], [10.346, 6.828, 7.484], [1.585, 2.335, 8.184], [8.13, 5.674, 8.578], [9.379, 9.96, 9.645], [7.832, 1.048, 13.129], [6.65, 1.982, 12.474], [6.619, 6.899, 5.675], [8.99, 0.9, 10.248], [10.34, 1.748, 9.956], [5.798, 6.204, 9.789], [3.594, 10.123, 8.098], [2.75, 7.057, 5.838], [7.937, 6.202, 11.266], [7.022, 3.936, 10.494], [4.775, 9.193, 13.061], [6.418, 1.572, 5.098], [9.166, 7.465, 5.243], [8.864, 0.921, 11.855], [3.431, 10.082, 6.492], [10.021, 4.987, 5.732], [7.791, 7.989, 5.958], [2.642, 0.963, 6.128], [6.151, 4.342, 5.124], [6.517, 0.387, 7.442], [0.714, 9.004, 13.167], [8.607, 6.251, 13.91], [3.08, 9.17, 9.359], [6.289, 3.473, 11.931], [9.66, 3.036, 7.653], [7.217, 5.468, 9.963], [9.029, 7.041, 8.404], [10.364, 6.546, 5.873], [6.956, 3.012, 5.667], [6.589, 1.735, 8.327], [8.534, 3.008, 5.271], [9.867, 3.431, 6.078], [1.113, 5.788, 11.601], [3.524, 9.89, 12.391], [7.341, 9.453, 5.404], [6.064, 7.456, 23.896], [8.456, 9.204, 21.889], [3.257, 0.455, 23.844], [5.674, 4.082, 18.402], [5.735, 2.205, 22.085], [9.873, 0.452, 22.374], [6.064, 0.456, 23.896], [3.207, 9.206, 21.887], [0.203, 7.48, 18.256], [9.441, 2.65, 18.132], [1.518, 9.188, 18.069], [3.07, 2.174, 19.678], [8.352, 2.489, 16.371], [7.208, 9.204, 23.474], [1.781, 7.254, 19.63], [8.482, 2.285, 19.858], [4.622, 7.455, 22.37], [4.432, 0.426, 20.192], [3.0, 9.138, 19.633], [1.467, 5.294, 14.397], [6.708, 6.032, 18.643], [5.735, 5.704, 22.084], [3.206, 2.206, 21.887], [0.815, 0.452, 23.9], [3.206, 5.708, 21.887], [3.869, 5.882, 14.112], [8.505, 3.956, 23.848], [8.407, 5.534, 19.741], [1.96, 5.702, 23.474], [6.064, 3.956, 23.898], [0.485, 9.204, 22.086], [7.134, 3.768, 19.738], [7.209, 5.704, 23.475], [1.96, 2.203, 23.474], [9.911, 3.998, 15.871], [7.209, 2.204, 23.475], [0.814, 3.953, 23.902], [3.255, 3.955, 23.843], [9.833, 5.558, 18.367], [4.344, 7.456, 20.114], [8.456, 2.206, 21.89], [5.53, 7.548, 17.762], [4.684, 2.198, 18.316], [3.256, 7.456, 23.846], [9.872, 7.453, 22.375], [4.623, 3.956, 22.37], [1.959, 0.393, 19.925], [4.153, 5.428, 17.982], [4.384, 3.985, 20.232], [3.13, 5.725, 19.801], [0.484, 5.703, 22.088], [6.698, 8.941, 18.836], [9.3, 7.476, 20.078], [6.952, 4.537, 13.011], [0.484, 2.203, 22.089], [5.712, 0.347, 18.509], [4.302, 7.184, 16.194], [10.248, 0.938, 16.477], [0.816, 7.453, 23.899], [1.961, 9.202, 23.473], [9.872, 3.953, 22.375], [9.497, 9.295, 18.224], [8.505, 7.455, 23.849], [8.505, 0.454, 23.847], [1.364, 6.054, 16.996], [8.312, 9.396, 19.819], [4.624, 0.456, 22.371], [0.482, 0.394, 18.365], [5.734, 9.206, 22.084], [9.722, 0.526, 20.136], [8.456, 5.707, 21.889], [9.602, 3.947, 20.367], [7.238, 0.894, 17.081], [3.398, 2.252, 10.577], [9.826, 7.511, 16.376], [1.359, 3.151, 12.089], [6.735, 8.063, 16.253], [6.838, 3.673, 16.825], [2.343, 6.518, 12.929], [4.344, 9.342, 18.088], [3.033, 5.505, 15.968], [8.582, 1.874, 14.376], [10.477, 8.964, 11.746], [10.237, 5.999, 15.187], [0.742, 3.898, 17.71], [8.691, 9.602, 15.758], [5.766, 7.435, 14.16], [0.937, 2.109, 14.336], [7.466, 10.11, 13.726], [0.357, 10.266, 14.042], [1.634, 2.052, 18.179], [7.168, 0.702, 19.872], [2.252, 3.642, 16.282], [1.915, 4.156, 19.415]]}, "structure_after_r2SCAN": {"cell_angstrom": [10.5, 10.5, 29.0], "elements": "Si Si O O Si O Si O O O O O Si O O O Si O O O O Si O O Si O O O O O Si O O O O O O Si O O Si O O O Si O O O O O O Si O Si O O O Si O Si Si O Si Si Si Si Si O Si O Si O O O O Hf O Hf O O Hf O O Hf Hf Hf O Hf Hf O Hf O O O O O O O O Hf Hf O O O Hf Hf O Hf O O O O O Hf O O Hf Hf O O O Hf O O O O O Hf O O O Hf Hf O O O O Hf Hf Hf O O O O O Ac O O O O Zr O Zr O O Zr Zr Ac Ac Ac O O O O O O", "tags": "1110110010101001010011110011100110001110111001110010000001111010000001102221222211111211211112222121222122122211211222111121112111222122112121211111111111111111111111", "positions_angstrom": [[8.408, 5.32, 12.552], [0.633, 4.411, 11.409], [9.689, 7.577, 9.762], [8.092, 8.083, 7.565], [0.2, 2.935, 8.881], [3.205, 0.902, 12.719], [3.524, 4.917, 7.59], [3.116, 3.634, 6.646], [1.511, 8.894, 9.197], [4.098, 6.416, 5.099], [3.914, 6.492, 11.436], [0.769, 2.7, 5.67], [10.568, 8.916, 9.929], [2.774, 8.664, 6.069], [2.64, 6.227, 7.232], [7.788, 1.458, 9.389], [5.498, 5.743, 5.731], [0.519, 4.261, 9.75], [1.29, 6.825, 5.143], [4.812, 10.078, 5.663], [3.51, 9.944, 10.63], [4.271, 6.306, 9.914], [9.667, 4.378, 12.154], [4.848, 3.502, 11.864], [6.309, 0.128, 5.857], [5.06, 5.32, 7.237], [2.521, 8.841, 12.785], [3.868, 7.692, 9.15], [3.528, 4.934, 9.234], [6.863, 2.955, 7.3], [2.055, 2.389, 6.626], [5.219, 2.009, 9.092], [0.526, 7.702, 13.623], [10.346, 6.828, 7.484], [1.585, 2.335, 8.184], [8.13, 5.674, 8.578], [9.595, 10.073, 9.386], [8.057, 0.996, 13.108], [6.846, 1.926, 12.52], [6.619, 6.899, 5.675], [9.047, 0.876, 10.159], [10.285, 1.901, 10.009], [5.846, 6.122, 9.713], [3.594, 10.123, 8.098], [2.75, 7.057, 5.838], [7.931, 6.195, 11.256], [7.114, 3.883, 10.502], [5.039, 9.328, 12.787], [6.418, 1.572, 5.098], [9.166, 7.465, 5.243], [8.895, 0.686, 11.738], [3.431, 10.082, 6.492], [10.021, 4.987, 5.732], [7.791, 7.989, 5.958], [2.642, 0.963, 6.128], [6.151, 4.342, 5.124], [6.517, 0.387, 7.442], [0.872, 9.106, 12.958], [8.713, 6.261, 13.83], [3.119, 9.109, 9.282], [6.418, 3.392, 11.963], [9.66, 3.036, 7.653], [7.254, 5.413, 9.965], [9.029, 7.041, 8.404], [10.364, 6.546, 5.873], [6.956, 3.012, 5.667], [6.589, 1.735, 8.327], [8.534, 3.008, 5.271], [9.867, 3.431, 6.078], [1.288, 5.835, 11.694], [3.697, 9.936, 12.286], [7.341, 9.453, 5.404], [6.843, 7.626, 23.678], [9.236, 9.375, 21.671], [4.036, 0.625, 23.625], [6.394, 4.252, 18.252], [6.514, 2.376, 21.867], [10.652, 0.622, 22.156], [6.843, 0.626, 23.678], [3.986, 9.377, 21.668], [0.976, 7.63, 18.199], [10.145, 2.769, 17.883], [2.286, 9.31, 17.912], [3.799, 2.363, 19.488], [8.938, 2.696, 16.152], [7.987, 9.375, 23.255], [2.483, 7.541, 19.716], [9.242, 2.429, 19.633], [5.401, 7.626, 22.151], [5.195, 0.592, 20.029], [3.751, 9.314, 19.467], [1.876, 5.786, 14.632], [7.443, 6.172, 18.506], [6.514, 5.875, 21.866], [3.985, 2.377, 21.669], [1.594, 0.622, 23.681], [3.985, 5.879, 21.669], [4.253, 6.202, 14.015], [9.284, 4.127, 23.63], [9.131, 5.674, 19.548], [2.739, 5.873, 23.256], [6.843, 4.127, 23.68], [1.264, 9.374, 21.868], [7.893, 3.9, 19.536], [7.988, 5.875, 23.256], [2.739, 2.373, 23.256], [10.451, 4.132, 15.653], [7.988, 2.375, 23.256], [1.593, 4.124, 23.684], [4.034, 4.126, 23.624], [10.514, 5.696, 18.161], [5.103, 7.594, 19.851], [9.235, 2.377, 21.672], [6.24, 7.689, 17.646], [5.41, 2.365, 18.147], [4.035, 7.626, 23.627], [10.651, 7.623, 22.156], [5.402, 4.127, 22.152], [2.724, 0.568, 19.731], [4.942, 5.599, 17.794], [5.128, 4.202, 20.027], [3.761, 5.919, 19.529], [1.263, 5.874, 21.869], [7.443, 9.099, 18.664], [10.052, 7.627, 19.893], [7.116, 4.453, 13.017], [1.263, 2.374, 21.871], [6.446, 0.516, 18.359], [4.92, 7.458, 16.108], [11.076, 0.988, 16.282], [1.595, 7.623, 23.681], [2.74, 9.372, 23.255], [10.651, 4.123, 22.157], [10.257, 9.459, 18.052], [9.284, 7.626, 23.631], [9.284, 0.624, 23.629], [2.397, 6.209, 17.497], [9.057, 9.572, 19.622], [5.403, 0.627, 22.153], [1.252, 0.533, 18.162], [6.514, 9.376, 21.865], [10.491, 0.696, 19.935], [9.235, 5.878, 21.671], [10.374, 4.087, 20.138], [7.95, 1.077, 16.986], [3.431, 2.288, 10.524], [10.606, 7.537, 16.296], [1.523, 3.229, 12.044], [7.467, 8.084, 16.145], [7.467, 3.866, 16.605], [2.611, 6.678, 12.924], [5.092, 9.543, 17.913], [3.664, 5.799, 15.922], [8.928, 1.841, 14.263], [10.831, 9.188, 11.467], [10.452, 6.136, 14.99], [1.459, 4.088, 17.635], [9.319, 9.722, 15.678], [6.291, 7.773, 14.026], [1.572, 2.103, 14.286], [7.697, 10.084, 13.796], [0.554, 10.388, 13.814], [2.354, 2.228, 18.002], [7.928, 0.851, 19.724], [2.861, 3.92, 16.16], [2.644, 4.219, 19.383]]}, "run_times": ["melt and quench of 2 cells with the learned potential PET-MAD, 64 runs (166 atoms): 3,029 to 5,940 s each on 4 vCPUs (AMD EPYC, Intel Xeon).", "r²SCAN relaxation, 128 runs (166 atoms): 300 to 3,095 s each on 16 vCPUs (AMD EPYC, Intel Xeon).", "HSE06 single point, 4 runs (166 atoms): 790 to 1,558 s each on 16 vCPUs (AMD EPYC, Intel Xeon)."]}